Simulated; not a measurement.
{"series": "Reduction of W(V) with 3 × fluoride, at a net charge of q, to W(IV), with a proton for each electron", "what_changes": "the net charge q, by protons", "about": "These values are gathered from the members' own records, and the series may have further members that aren't given here. A pair of members is compared in the methods that have both. The methods disagree on it if two put it in opposite orders, each by more than any stated margin, and it's otherwise too close to tell if one is within that margin. Signs are counted likewise. A percentage is null where the mean size is within the margin. Agreement between methods doesn't show that they're right.", "quantities": [{"quantity": "standard potential against the hydrogen electrode, in V, with 12 outer waters", "methods_and_checks": ["Single points in def2-TZVPD and SMD water, with any CCSD(T) in a local approximation (DLPNO) and near its basis limit, on B3LYP-D4's structures and vibrations of the lowest forms that a learned potential proposed, at 25 °C. Any CCSD(T) has ωB97M-V's outer waters. All methods share their arrangements, which scatter by about 6 kJ/mol a solute, so small differences between members may be chance. Against 76 potentials that were measured, or follow from measured constants, ωB97M-V's values with 12 outer waters were 0.20 V off on average (34% of their mean size), with a mean error of +0.12. The other methods' average misses were: PBE0-D3(BJ) 0.19, r²SCAN-D4 0.31, CCSD(T) 0.08 (on 12). Between like-charged cases that differ only in the ion or the ligand, the 104 changes were off by 35% of their measured mean size, and 96% of the 83 of 0.2 V or more had the right sign. Within one oxidation state, the 46 changes were off by 14% of their measured mean size, and 100% of the 35 of 0.2 V or more had the right sign. The check of ωB97M-V, whose marks were 0.3 V, 50% and 85%, was passed."], "members": [{"member": "q = 0", "note": "[WOF₃(H₂O)₂] + H⁺ + e⁻ ⇌ [WF₃(OH)(H₂O)₂].", "ωB97M-V": -0.78, "PBE0-D3(BJ)": -0.78, "r²SCAN-D4": -1.01}, {"member": "q = −1", "note": "[WOF₃(OH)(H₂O)]⁻ + H⁺ + e⁻ ⇌ [WF₃(OH)₂(H₂O)]⁻. Its record lists a doubt.", "ωB97M-V": -0.78, "PBE0-D3(BJ)": -0.82, "r²SCAN-D4": -1.09}], "agreement": {"margin": 0.05, "all methods": {"on_each_member's_sign": {"agree": 2, "disagree": 0}, "on_each_pair's_order": {"agree": 0, "disagree": 0, "too_close_to_tell": 1}}, "PBE0-D3(BJ) against ωB97M-V": {"on_each_member's_sign": {"agree": 2, "disagree": 0}, "on_each_pair's_order": {"agree": 0, "disagree": 0, "too_close_to_tell": 1}, "mean_difference": -0.02, "mean_absolute_difference_as_percent_of_the_mean_size": 2.6, "mean_absolute_difference_in_changes_between_members_as_percent_of_their_mean_size": null}, "r²SCAN-D4 against ωB97M-V": {"on_each_member's_sign": {"agree": 2, "disagree": 0}, "on_each_pair's_order": {"agree": 0, "disagree": 0, "too_close_to_tell": 1}, "mean_difference": -0.27, "mean_absolute_difference_as_percent_of_the_mean_size": 34.6, "mean_absolute_difference_in_changes_between_members_as_percent_of_their_mean_size": null}}}, {"quantity": "standard potential against the hydrogen electrode, in V, with no outer waters", "methods_and_checks": ["Single points in def2-TZVPD and SMD water, with any CCSD(T) in a local approximation (DLPNO) and near its basis limit, on B3LYP-D4's structures and vibrations of the lowest forms that a learned potential proposed, at 25 °C. Each species' form was chosen by ωB97M-V, allowing for outer waters, and so needn't be its lowest without them, or in another method. Against 76 potentials that were measured, or follow from measured constants, ωB97M-V's values with no outer waters were 0.47 V off on average (83% of their mean size), with a mean error of +0.43. The other methods' average misses were: PBE0-D3(BJ) 0.36, r²SCAN-D4 0.27, LC-ωPBE-D3(BJ) 0.44, CCSD(T) 0.29 (on 12). Between like-charged cases that differ only in the ion or the ligand, the 104 changes were off by 29% of their measured mean size, and 99% of the 83 of 0.2 V or more had the right sign. Within one oxidation state, the 46 changes were off by 18% of their measured mean size, and 100% of the 35 of 0.2 V or more had the right sign. The check of ωB97M-V, whose marks were 0.3 V, 50% and 85%, was missed."], "members": [{"member": "q = 0", "note": "[WOF₃(H₂O)₂] + H⁺ + e⁻ ⇌ [WF₃(OH)(H₂O)₂].", "ωB97M-V": -0.75, "PBE0-D3(BJ)": -0.81, "r²SCAN-D4": -1.03, "LC-ωPBE-D3(BJ)": -0.69}, {"member": "q = −1", "note": "[WOF₃(OH)(H₂O)]⁻ + H⁺ + e⁻ ⇌ [WF₃(OH)₂(H₂O)]⁻. Its record lists a doubt.", "ωB97M-V": -0.99, "PBE0-D3(BJ)": -1.06, "r²SCAN-D4": -1.29, "LC-ωPBE-D3(BJ)": -0.91}], "agreement": {"margin": 0.05, "all methods": {"on_each_member's_sign": {"agree": 2, "disagree": 0}, "on_each_pair's_order": {"agree": 1, "disagree": 0}}, "PBE0-D3(BJ) against ωB97M-V": {"on_each_member's_sign": {"agree": 2, "disagree": 0}, "on_each_pair's_order": {"agree": 1, "disagree": 0}, "mean_difference": -0.065, "mean_absolute_difference_as_percent_of_the_mean_size": 7.5, "mean_absolute_difference_in_changes_between_members_as_percent_of_their_mean_size": 4.2}, "r²SCAN-D4 against ωB97M-V": {"on_each_member's_sign": {"agree": 2, "disagree": 0}, "on_each_pair's_order": {"agree": 1, "disagree": 0}, "mean_difference": -0.29, "mean_absolute_difference_as_percent_of_the_mean_size": 33.3, "mean_absolute_difference_in_changes_between_members_as_percent_of_their_mean_size": 8.3}, "LC-ωPBE-D3(BJ) against ωB97M-V": {"on_each_member's_sign": {"agree": 2, "disagree": 0}, "on_each_pair's_order": {"agree": 1, "disagree": 0}, "mean_difference": 0.07, "mean_absolute_difference_as_percent_of_the_mean_size": 8.0, "mean_absolute_difference_in_changes_between_members_as_percent_of_their_mean_size": 8.3}}}]}